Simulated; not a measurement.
{"formula": "MnB", "space_group": "Cmcm", "property": "dilute substitutional solute", "of": {"solute": "Ga"}, "method": {"name": "r²SCAN supercell, relaxed in a fixed cell and corrected for its strain", "program": "dft", "known_error": "In pure non-magnetic metals, plain r²SCAN missed 22 measured heats of solution by 0.13 eV on average and up to 0.5, 32 changes of volume by 0.6 Å³ and up to 3.8, with transition metals' the worst, and 18 bindings with a vacancy by 0.07 eV and up to 0.2, and all three heats at saturation were 0.3 to 0.7 eV too high; no compound was checked; no magnet was checked in this functional."}, "notes": ["One atom of Ga took the place of one of Mn or B in a ferromagnetic supercell of 96 atoms that repeats every 9.7 Å, and the atoms were relaxed in the fixed cell. Each of two unlike sites was calculated.", "The remaining notes are on the crystal's structure and ground state.", "r²SCAN can give a metal moments that are too large, or that the real one lacks, and can choose the wrong order."], "values": {"replaces": "Mn", "heat_of_solution_from_its_element_eV": 1.78, "chemical_potential_of_the_replaced_atom_for_that_heat_from_its_element_eV": -0.82, "heat_of_solution_at_saturation_eV": 1.78, "change_of_volume_Å3_per_solute_atom": 2.6}, "structure": {"cell": {"a": 2.972, "b": 7.625, "c": 2.945}, "sites": [["Mn", "4c", 0, 0.1441, 0.25], ["B", "4c", 0, 0.4316, 0.25]], "relaxed_in": "r²SCAN", "starting_structure": "a calculated one from the Materials Cloud three-dimensional crystals database, as copied in the data set Massive Atomic Diversity"}, "ground_state": {"method": "r²SCAN", "program": "dft", "energy_above_hull_meV_per_atom": 11, "magnetic_order": "ferromagnetic"}, "notes_on_the_results": {"notes": ["Its heat of solution on Mn is 1.78 eV, counted from α-Ga (space group Cmce). That is for the growth of the host that favours the solute most, with a chemical potential, counted from the element at 0 K, of −0.82 eV for Mn, in equilibrium with solid MnB₂ from the Materials Project. The heat would be 2.41 eV on B, in the growth that favours each. So those differences needn't be site preferences. The Ga prefers the site of Mn to that of B by 1.46 eV where the host is grown poorest in Mn, and the site of B to that of Mn by 0.19 eV where it is poorest in B. None of the compounds of Ga that were calculated would form first in that growth, so the heat at saturation is the same. The higher the heat at saturation, the less dissolves.", "With the Ga on Mn, relaxing moves the nearest atoms: 7 B by 0.07 Å outwards on average. The Ga ends 0.10 Å off the site, and as nearest neighbours has 7 B at 2.21 to 2.33 Å and 4 Mn at 2.58 Å. By the cell's stress and the host's bulk modulus, each atom of Ga would swell the crystal by 2.6 Å³, or 32% of a mean atom's volume. The Ga has next to no moment. It changes the crystal's net moment by −2.82 μB.", "On B the Ga would change the volume by +11.4 Å³, and has 2 B at 2.04 Å and 7 Mn at 2.24 to 2.37 Å.", "No site between the atoms was calculated. Each cell was relaxed again after the Ga had been pushed 0.3 Å off its place, so that no symmetry could hold it. That gained no more than 0.02 eV. A lower form may still have been missed. Zero-point motion and the entropy of vibrations are left out.", "The remaining notes are on the crystal's structure and ground state.", "The crystal lies 11 meV per atom above another structure of this formula, a measured one (COD 4003013) in space group Pnma."]}, "run_times": {"this_property": ["Choice of a supercell: 4 s on 16 vCPUs (AMD EPYC).", "r²SCAN single point (4 atoms, 4,608 k-points, spin-polarised): 39 s on 16 vCPUs (AMD EPYC).", "r²SCAN single point, 4 runs (spin-polarised): from 32 s (4 atoms, 4,608 k-points) to 5.2 min (96 atoms, 192 k-points) on 16 vCPUs (AMD EPYC), summing to 11 min.", "r²SCAN relaxation in a fixed cell, 6 runs (96 atoms, 3×3×3 k-mesh, spin-polarised): from 1.8 min (4 steps) to 3.7 min (5 steps) on 16 vCPUs (AMD EPYC), summing to 16 min.", "Together these used 7.3 vCPU-hours.", "Its runs, timed or not, include those on the perfect crystal, but not any shared ones behind its elements' energies and its competing phases."]}}